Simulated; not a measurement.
{"formula": "LiO2", "space_group": "P2_1/c", "property": "band gap", "method": {"name": "HSE06, without phonons or spin–orbit coupling", "program": "dft", "known_error": "We have no test on such magnets, and in our tests on 44 magnetic insulators of 3d metals HSE06 missed the measured gap by 0.7 eV on average."}, "notes": ["The least direct gap is taken within one spin.", "HSE06's band edges were sought on its k-mesh, at points where the ground state's bands lie at or near their edges, and where its own levels pointed to a narrower gap. So a place that symmetry doesn't fix is usually taken from those bands, and is only rough.", "Coordinates of k are in the reciprocal axes of the conventional cell.", "The remaining notes are on the crystal's structure and ground state.", "r²SCAN can give a metal moments that are too large, or that the real one lacks, and can choose the wrong order."], "caution": "The crystal's structure or ground state is in some doubt; see the notes after the results.", "structure": {"cell": {"a": 4.551, "b": 4.819, "c": 6.295, "beta": 114.96}, "sites": [["Li", "4e", 0.2154, 0.1868, 0.2039], ["O", "4e", 0.0945, 0.723, 0.6546], ["O", "4e", 0.3243, 0.5875, 0.2008]], "relaxed_in": "r²SCAN", "starting_structure": "a guess, made by putting other elements into another crystal's structure, and relaxing or resizing it with learned potentials"}, "values": {"band_gap_eV": 1.7, "gap_type": "indirect", "valence_top_at": "Γ", "conduction_bottom_at": "near k = (0.5, 0.46, 0)", "least_direct_gap_eV": 2.19, "least_direct_gap_at": "near k = (0.24, 0, 0.19)", "sizes_of_the_largest_moments_within_atomic_spheres_μB": {"O": 0.34}}, "ground_state": {"method": "r²SCAN", "program": "dft", "energy_above_hull_meV_per_atom": 78, "band_gap_eV": 0.0, "magnetic_order": "ferromagnetic", "kind_of_order_is_decided_in_this_method": false}, "notes_on_the_results": {"notes": ["Both edges belong to the minority spin.", "The structure was relaxed as a metal's, since r²SCAN leaves it no gap.", "The remaining notes are on the crystal's structure and ground state.", "The crystal's relaxation moved far from the starting structure.", "Another structure of this formula, one from the Materials Project in space group Pnnm, lies 38 meV per atom below the crystal.", "The magnetic order is undecided, since the lowest states are too close to rank with confidence.", "The gap depends on the order: in r²SCAN and on the same k-points, another state, with opposed spins and no net moment, has a gap of 0.31 eV.", "The crystal's O₂ or O₃ groups have unpaired electrons, which r²SCAN spreads into a band. The superoxides of K, Rb and Cs are really insulators (Kováčik et al., 2012, arXiv:1206.1423), and this crystal may well be one too."]}, "run_times": {"this_property": ["HSE06 single point with band energies, 2 runs (12 atoms, 126 k-points, spin-polarised): 2.4 min (bands at 4 k-points) and 3.4 min (bands at 10 k-points) on 16 vCPUs (Intel Xeon)."]}}